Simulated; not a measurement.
{"formula": "Ce(AsO4)F", "space_group": "Pnma", "property": "electronic permittivity and Born charges", "method": {"name": "HSE06 perturbation theory, with the ions held, on the structure from r²SCAN", "program": "dft", "known_error": "In our tests of HSE06 on 19 crystals without moments, the electronic permittivity was typically 2% from the measured one, and at worst 35% too low."}, "notes": ["The indices and the reflectance, at normal incidence, hold well below the gap and above the vibrations, and the polarisability is by Clausius and Mossotti's relation. A single permittivity is a mean over directions, and the single index and the reflectance follow from the mean electronic permittivity. The principal indices are listed lowest first, and the birefringence is their spread.", "Tensors have x along a and y in the plane of a and b, and a Born tensor is that of the atom at its site's listed position, with a row for each direction of the field. An element's sites are numbered in the structure's order.", "The structure's stability wasn't tested in HSE06.", "The remaining notes are on the crystal's structure and ground state.", "The gap in r²SCAN is typically 20 to 30% too narrow, by our tests."], "structure": {"cell": {"a": 8.727, "b": 7.115, "c": 6.642}, "sites": [["Ce", "4c", 0.0462, 0.25, 0.1487], ["As", "4c", 0.3975, 0.25, 0.8238], ["O", "4c", 0.0213, 0.25, 0.4843], ["O", "4c", 0.2154, 0.25, 0.8995], ["O", "8d", 0.0703, 0.5679, 0.1639], ["F", "4c", 0.2923, 0.25, 0.2984]], "relaxed_in": "r²SCAN", "starting_structure": "a measured one from the Crystallography Open Database"}, "values": {"electronic_permittivity": 3.72, "refractive_index": 1.93, "principal_refractive_indices": [1.875, 1.922, 1.988], "birefringence": 0.113, "reflectance_below_the_gap": 0.101, "electronic_polarisability_Å3_per_formula_unit": 11.7, "electronic_permittivity_tensor": [[3.51, 0, 0], [0, 3.69, 0], [0, 0, 3.95]], "born_charges_e": [{"site": "Ce", "mean": 5.99, "tensor": [[5.82, 0, -1.17], [0, 6.05, 0], [-0.19, 0, 6.09]]}, {"site": "As", "mean": 4.49, "tensor": [[4.4, 0, -0.38], [0, 4.15, 0], [-0.41, 0, 4.92]]}, {"site": "O1", "mean": -2.08, "tensor": [[-1.53, 0, 1.09], [0, -1.06, 0], [0.82, 0, -3.66]]}, {"site": "O2", "mean": -2.21, "tensor": [[-3.33, 0, 1.44], [0, -1.04, 0], [1.38, 0, -2.25]]}, {"site": "O3", "mean": -2.35, "tensor": [[-1.22, -0.08, -0.44], [-0.21, -3.73, -0.51], [-0.48, -0.59, -2.1]]}, {"site": "F", "mean": -1.49, "tensor": [[-2.93, 0, -0.63], [0, -0.63, 0], [-0.45, 0, -0.9]]}]}, "ground_state": {"method": "r²SCAN", "program": "dft", "energy_above_hull_meV_per_atom": 0, "magnetic_order": "none"}, "run_times": {"this_property": ["HSE06 single point (28 atoms, 18 k-points): 2.6 min on 16 vCPUs (Intel Xeon).", "HSE06 DFPT permittivity and Born charges with their ground state (28 atoms, 18 k-points): 14 min on 32 vCPUs (Intel Xeon).", "Together these used 8.2 vCPU-hours."]}}